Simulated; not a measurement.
{"formula": "Cs2LaGdO4", "space_group": "P-3m1", "property": "altermagnetism and spin splitting", "method": {"name": "r²SCAN", "program": "dft", "known_error": "Its classing of a given order agreed with a second analysis for all 137 antiferromagnets in our tests, so it is as sure as the calculated order and structure."}, "notes": ["These values belong to the calculated collinear order, which may well not be the real one, and another order would have others.", "The remaining notes are on the crystal's structure and ground state.", "The gap in r²SCAN is typically 20 to 30% too narrow, by our tests.", "r²SCAN can choose the wrong magnetic order, or give one to a crystal that really has none."], "values": {"is_altermagnet": false, "largest_spin_moment_within_a_sphere_μB": 6.89}, "structure": {"cell": {"a": 3.678, "c": 13.742}, "sites": [["Cs", "2d", "1/3", "2/3", 0.2538], ["La", "1a", 0, 0, 0], ["Gd", "1b", 0, 0, 0.5], ["O", "2d", "1/3", "2/3", 0.5808], ["O", "2d", "1/3", "2/3", 0.9114]], "relaxed_in": "r²SCAN", "starting_structure": "a calculated one from the Open Quantum Materials Database"}, "ground_state": {"method": "r²SCAN", "program": "dft", "energy_above_hull_meV_per_atom": 16, "magnetic_order": "antiferromagnetic"}, "notes_on_the_results": {"notes": ["In the calculated order, spins are opposed in 2/3 of the Gd–Gd pairs at 3.68 Å. The real crystal's pattern can be another.", "It isn't an altermagnet, since a translation takes one spin's atoms to the other's, which makes the two spins' bands the same at every k-point. None of the orders that were searched is one."]}}